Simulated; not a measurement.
{"formula": "La3Pd3Cu", "space_group": "C2/m", "property": "orbital make-up of the electronic states", "method": {"name": "r²SCAN, with Löwdin's projections of the states", "program": "our DFT code", "known_error": "In our tests on 61 crystals, our DFT code and VASP agreed within 0.05 eV on a centre and 1 point on a share nine times in ten, but another choice of orbitals often changes a share by 10 to 60% of itself, and typically moves a centre by 0.1 eV, or by 0.3 for an early metal's d and 0.7 for a metal's p."}, "notes": ["Our DFT code projects the states on free atoms' orbitals, made orthogonal by Löwdin's method, and our own script averages over energy, so counts and shares are approximate.", "A shell's centre is the mean energy of the middle 80% of its filled states, over all its element's atoms, and its marks are the means around their 10% and 90% points. Its count includes its share of the bonds, so a formally empty shell has one too.", "Energies are from the Fermi level, and states are counted down to −12 eV, or −17 for La 5d. A shell may have gaps between its marks, so its centre is a mean and needn't be a level. Weight in a distant band can pull a mark far out, and the centre too.", "Densities of states are of both spins, and are converged to about 5%, except beside narrow peaks and in dips. Those at the Fermi level are averaged over about 0.1 eV, so beside a steep edge they take in its tail.", "The rest of the states lies in shells that aren't named, such as most elements' outer s, or in no orbital, as between the atoms. Most metals' empty p shells aren't projected on, so their neighbours' counts and shares take in part of that weight.", "The d shell of La is wide enough to take in part of the neighbours' states, so its weight in the filled states and at the Fermi level can be too high.", "The f shell of La is empty in the free atom, so its count is mixed in from other states, and its weight in the filled states and at the Fermi level depends much on the projection."], "structure": {"cell": {"a": 11.12, "b": 4.148, "c": 15.575, "beta": 110.83}, "sites": [["La", "4i", 0.0645, 0, 0.4005], ["La", "4i", 0.0971, 0, 0.9216], ["La", "4i", 0.2486, 0, 0.2296], ["Pd", "4i", 0.3747, 0, 0.4436], ["Pd", "4i", 0.3739, 0, 0.9237], ["Pd", "4i", 0.4697, 0, 0.7668], ["Cu", "4i", 0.2505, 0, 0.6244]], "relaxed_in": "r²SCAN", "starting_structure": "a calculated one from the Alexandria database"}, "values": {"filled_shells": {"La 5d": {"electrons_per_atom": 2.1, "centre_eV": -2.2, "lower_mark_eV": -4.2, "upper_mark_eV": -0.2}, "La 4f": {"electrons_per_atom": 0.2, "centre_eV": -2.22, "lower_mark_eV": -3.9, "upper_mark_eV": -0.2}, "Pd 4d": {"electrons_per_atom": 9.3, "centre_eV": -3.29, "lower_mark_eV": -4.1, "upper_mark_eV": -2.2}, "Cu 3d": {"electrons_per_atom": 9.7, "centre_eV": -3.07, "lower_mark_eV": -4.0, "upper_mark_eV": -2.1}}, "states_at_the_fermi_level_per_eV_per_atom": 0.75, "mean_states_per_eV_per_atom_in_ranges_from_the_fermi_level": {"−1.5 to 0 eV": 0.45, "−0.3 to 0 eV": 0.67, "0 to 0.3 eV": 0.68, "0 to 1.5 eV": 1.07}, "shares_at_the_fermi_level_percent": {"La 5d": 62, "Pd 4d": 8, "La 4f": 5, "Cu 3d": 2, "the rest": 23}, "states_at_the_fermi_level_per_eV_per_atom_of_its_element": {"La 5d": 1.1, "La 4f": 0.092, "Pd 4d": 0.13, "Cu 3d": 0.087}}, "ground_state": {"method": "r²SCAN", "program": "our DFT code", "energy_above_hull_meV_per_atom": 33, "magnetic_order": "none"}, "notes_on_the_results": {"notes": ["Within 1.5 eV of the Fermi level the density of states, per eV and atom and averaged over about 0.1 eV, is highest (1.79) at +1.35 eV. Within 1.5 eV of the Fermi level it is lowest (0.27) at −1.20 eV."]}, "run_times": {"this_property": ["Our DFT code, r²SCAN single point with density of states (14 atoms, 9×9×9 k-mesh, 17×17×17 k-mesh for the density of states): 16 min on 16 vCPUs (Intel Xeon)."]}}